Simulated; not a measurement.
{"formula": "AgSe2Br", "space_group": "P2_1/c", "property": "electric field gradients and quadrupole couplings", "method": {"name": "r²SCAN+rVV10", "program": "dft", "known_error": "In our tests on 74 crystals, 83 quadrupole couplings of various elements lay typically 10% from the measured ones, and within 25% four times in five, though small ones can be far off."}, "notes": ["The gradients are for atoms at rest. Vzz is the tensor's principal value of largest size. A coupling is the size of eQVzz/h, for the isotope's tabulated quadrupole moment Q (Stone, IAEA, INDC(NDS)-0833, 2021). A site's number counts its element's sites in the structure's order.", "The remaining notes are on the crystal's structure and ground state.", "r²SCAN+rVV10 puts Cu's and Ag's filled d levels too high, so such a compound's gap is typically 0.6 to 1.1 eV too narrow, and can close."], "values": {"sites": {"Ag": {"Vzz_1e21_V_per_m2": 2.89, "asymmetry": 0.74}, "Se1": {"Vzz_1e21_V_per_m2": -52.0, "asymmetry": 0.44}, "Se2": {"Vzz_1e21_V_per_m2": -43.4, "asymmetry": 0.56}, "Br": {"Vzz_1e21_V_per_m2": -17.6, "asymmetry": 0.39, "Vzz_axis": "at 81° to its shortest bond (to Ag)", "isotope": "79Br", "quadrupole_coupling_size_MHz": 132, "highest_NQR_line_MHz": 67.5}}}, "structure": {"cell": {"a": 8.491, "b": 4.347, "c": 12.943, "beta": 117.87}, "sites": [["Ag", "4e", 0.1937, 0.0408, 0.2635], ["Se", "4e", 0.3058, 0.0184, 0.6584], ["Se", "4e", 0.4646, 0.6473, 0.3511], ["Br", "4e", 0.1132, 0.1613, 0.9107]], "relaxed_in": "r²SCAN+rVV10", "starting_structure": "a guess, made by putting other elements into another crystal's structure, and relaxing or resizing it with learned potentials"}, "ground_state": {"method": "r²SCAN+rVV10", "program": "dft", "energy_above_hull_meV_per_atom": 20, "magnetic_order": "none"}, "notes_on_the_results": {"notes": ["By Löwdin's projections, Br's p orbital along the axis of Vzz holds 1.93 electrons, and the two across it 1.81 each on average. These counts move charge from anions to cations, so they compare only between sites with like neighbours, and to about 0.03 electron. In our tests an imbalance of under 0.2 electron followed the gradient poorly."]}, "run_times": {"this_property": ["r²SCAN+rVV10 single point with electric field gradients (16 atoms, 100 k-points): 27 s on 16 vCPUs (Intel Xeon).", "r²SCAN+rVV10 single point (16 atoms, 100 k-points): 30 s on 16 vCPUs (Intel Xeon).", "Together these used 15 vCPU-minutes."]}}